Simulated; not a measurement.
{"formula": "GdAgGe", "space_group": "P-62m", "property": "the elastic constants, and the bulk, shear and Young's moduli, in a hybrid", "method": {"name": "small strains in a hybrid, starting from the crystal as relaxed in B3LYP", "program": "dft", "run_in": "B3LYP", "in_general": "The crystal is strained slightly along each independent direction, in the hybrid that relaxed it and its own magnetic order. Each cell's atoms are relaxed on a coarse k-mesh, and r²SCAN's change of stress on a fine one corrects for that, except in a magnetic or correlated insulator, or where a strain nearly closes r²SCAN's gap. The moduli are Hill's means at 0 K. The DFT code relaxes the crystal and each strained cell's atoms, and gives the stresses. Our own scripts combine them and fit the constants.", "caveats": ["Those differ slightly, which adds to the error of any difference between the runs, and can by itself fail a check."]}, "caution": "Some of these results are doubtful; see the notes after them.", "structure": {"cell": {"a": 7.339, "c": 4.293}, "sites": [["Gd", "3f", 0.4127, 0, 0], ["Ag", "3g", 0.7463, 0, 0.5], ["Ge", "1a", 0, 0, 0], ["Ge", "2d", "1/3", "2/3", 0.5]], "relaxed_in": "B3LYP", "starting_structure": "a measured one from the Crystallography Open Database"}, "values": {"bulk_modulus_in_GPa": 75, "shear_modulus_in_GPa": 46, "Young's_modulus_in_GPa": 115}, "notes_on_the_results": {"notes": ["The DFT code strained the relaxed crystal in B3LYP. Its largest moment is 7.10 μB. Its stresses are corrected for a coarse k-mesh by runs of r²SCAN. r²SCAN has next to no gap there, so a second coarse mesh checks that correction. With unscreened exchange a metal's shear constants may be further off.", "Elastic constants in GPa (atoms relaxed under strains of about 2%, x along a and y in the plane of a and b, averaged over magnetic domains): C₁₁ = 128, C₁₂ = 39.2, C₁₃ = 51.3, C₃₃ = 137, C₄₄ = 51.7.", "A polycrystal, by Hill's mean: bulk modulus 74.9 GPa, shear modulus 46.0 GPa, Young's modulus 115 GPa, Poisson's ratio 0.25.", "With 18 k-points on the coarse mesh in place of 12, the bulk and shear moduli are 75.1 and 47.1 GPa, and single strains' stiffnesses move by up to 9%.", "Held at B3LYP's lattice and not its own, and with its atoms relaxed, r²SCAN gives a bulk modulus of 68.1 GPa and a shear modulus of 45.2 GPa."], "on_the_method": {"caveats": ["The DFT code strained the relaxed crystal in B3LYP. Its largest moment is 7.10 μB. Its stresses are corrected for a coarse k-mesh by runs of r²SCAN.", "r²SCAN has next to no gap there, so a second coarse mesh checks that correction. With unscreened exchange a metal's shear constants may be further off.", "With 18 k-points on the coarse mesh in place of 12, the bulk and shear moduli are 75.1 and 47.1 GPa, and single strains' stiffnesses move by up to 9%."]}}, "run_times": {"this_calculation": ["r²SCAN relaxation in a fixed cell for the elastic constants, 9 runs (18 atoms, 264 k-points, spin-polarised): from 5.9 min (4 steps) to 40 min (6 steps) on 16 vCPUs, summing to 2.5 h.", "B3LYP relaxation in a fixed cell for the elastic constants, 6 runs (18 atoms, 12 k-points, spin-polarised): from 78 s (4 steps) to 4.4 min (5 steps) on 16 vCPUs, summing to 15 min.", "B3LYP relaxation in a fixed cell for the elastic constants, 3 runs (18 atoms, 12 k-points, spin-polarised): from 21 min (5 steps) to 39 min (6 steps) on 16 vCPUs, summing to 82 min.", "r²SCAN single point for the elastic constants, 17 runs (18 atoms, spin-polarised): from 17 s (12 k-points) to 2.9 min (18 k-points) on 4 vCPUs, summing to 24 min.", "r²SCAN single point for the elastic constants, 9 runs (18 atoms, 264 k-points, spin-polarised): 79 s to 35 min each on 16 vCPUs, summing to 67 min.", "B3LYP single point for the elastic constants, 4 runs (18 atoms, 18 k-points, spin-polarised): 5.7 to 39 min each on 16 vCPUs, summing to 77 min.", "B3LYP single point for the elastic constants, 4 runs (18 atoms, 18 k-points, spin-polarised): 78 s to 3.7 min each on 16 vCPUs, summing to 8.9 min.", "Together these used 108 vCPU-hours."]}}